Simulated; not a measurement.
{"formula": "Ca3Ga3Ge3O14", "space_group": "P321", "property": "surface energy and work function", "of": {"face": "(1 1 -2 0)", "terminations": ["Ga, with 2 Ca at 0.27 Å beneath it as cut", "2 O, with 2 Ga at 0.43 Å beneath it as cut"]}, "method": {"name": "r²SCAN on a slab", "program": "dft", "known_error": "In our r²SCAN tests on four faces of Fe and Ni, work functions were 0.25 to 1.0 eV too low, and Fe's mean surface energy matched measurement; other magnets' are untested."}, "notes": ["The slab was started in the crystal's magnetic order, and no other was tried at the face.", "The surface stress is rough: in our test on one face of a metal, it went from 0.8 to 1.9 N/m with the mesh and the thickness.", "The cut breaks 11.4 Ca–O (2.36 to 2.84 Å) and 5.7 Ga–O (1.87 Å) bonds per nm², for the two new faces together.", "The slab's two sides differ, so its energy and stress are their means, and any pair of numbers is in the order of the terminations.", "The slab is bare and stoichiometric. A learned potential (PET-OMat) chose its cut and starting positions, from which r²SCAN relaxed it, with its middle held. A reconstruction may have been missed, and no other thickness was tried.", "The remaining notes are on the crystal's structure and ground state.", "Without a U, r²SCAN can turn an insulating oxide or halide with moments into a metal.", "r²SCAN can give a metal moments that are too large, or that the real one lacks, and can choose the wrong order."], "caution": "The crystal's structure or ground state is in some doubt; see the notes after the results.", "values": {"mean_surface_energy_J_per_m2": 0.88, "work_function_eV": [3.65, 7.91], "mean_tensile_surface_stress_averaged_over_directions_N_per_m": 0.6, "outer_atoms_move_out_from_slab_middle_A": [{"Ga": -0.68}, {"O": 0.32}]}, "structure": {"cell": {"a": 8.138, "c": 4.973}, "sites": [["Ca", "3e", 0.4197, 0, 0], ["Ga", "3f", 0.7572, 0, 0.5], ["Ge", "1a", 0, 0, 0], ["Ge", "2d", "1/3", "2/3", 0.4568], ["O", "2d", "1/3", "2/3", 0.802], ["O", "6g", 0.0782, 0.2138, 0.7708], ["O", "6g", 0.1476, 0.6839, 0.3026]], "relaxed_in": "r²SCAN", "starting_structure": "a calculated one from the Materials Project", "slab": {"atoms": 69, "thickness_A": 12.2, "surface_cell": {"a": 4.97, "b": 14.1, "gamma": 90.0}}}, "ground_state": {"method": "r²SCAN", "program": "dft", "energy_above_hull_meV_per_atom": 97, "magnetic_order": "ferromagnetic"}, "notes_on_the_results": {"notes": ["Relaxing forms new O–O bonds of 1.46 Å.", "The remaining notes are on the crystal's structure and ground state.", "The ground state's Fermi level lies about 0.2 eV below a gap of about 3.9 eV, with 1 hole between them for every 23 atoms. A functional without exact exchange, or a high symmetry, can spread out a carrier that the real crystal traps."]}, "run_times": {"this_property": ["The learned potential PET-OMat, first guess at the structure, which DFT may not use (23 atoms): 15 s on 4 vCPUs (AMD EPYC).", "The learned potential PET-OMat, screening and relaxations of candidate slabs, 5 runs: from 2.1 min (at most 96 atoms, 1 face) to 8.1 min (at most 96 atoms, 9 faces) on 16 vCPUs (AMD EPYC), summing to 22 min.", "r²SCAN relaxation in a fixed cell, 4 runs (spin-polarised, cell with vacuum): from 1.7 min (46 atoms, 40 k-points, 6 steps) to 25 min (69 atoms, 20 k-points, 15 steps) on 16 vCPUs, summing to 53 min.", "r²SCAN single point, 7 runs (spin-polarised): from 65 s (23 atoms, 704 k-points) to 12 min (69 atoms, 42 k-points, cell with vacuum) on 16 vCPUs, summing to 45 min.", "r²SCAN single point with band energies, 2 runs (69 atoms, 42 k-points, bands at 17 k-points, spin-polarised, cell with vacuum): 4.6 to 20 min each on 16 vCPUs.", "Together these used 38 vCPU-hours.", "These runs were for 4 cuts of its faces together."]}}